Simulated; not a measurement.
{"formula": "MnRu", "space_group": "Pm-3m", "property": "optical response and colour of a metal", "method": {"name": "r²SCAN", "program": "dft", "known_error": "In our tests on 21 metals, its reflectance near 633 nm missed the measured one by 4 percentage points in the median, but by 19 to 28 in copper, TiN and AuAl₂, and in an earlier test by 38 in VN."}, "notes": ["The spectrum is that of independent particles, without local fields or spin–orbit coupling. The free electrons' damping isn't calculated, but taken as 0.1 eV. The transitions between bands are smeared by 0.1 eV, and their lifetimes, which would smooth peaks and dips, are left out.", "A reflectance is a flat surface's at normal incidence, and the colour is that of its mirror reflection in daylight. They and ε are means over polarisations. The film is free-standing and has that mean ε, and the sunlight is AM1.5G. The sphere is far smaller than the wavelength, and a value for a range is a mean over photon energy. The dip is the lowest clear local minimum from 390 to 750 nm, and its place is only rough.", "These are the figures of the magnetic order that is given, and can change much with that order. The plasma energy and colour can be far off if the moments are false.", "The lowest plasmon is taken as the first energy at which ε₁ rises through zero with an ε₂ under 2, or under 5 if that zero is sharp. The strongest peak of energy loss can lie far higher. Over 8 eV ε₁ often grazes zero, so the plasmon can be many eV wide, and another zero could have counted. Its energy hasn't been tested against measurement.", "The remaining notes are on the crystal's structure and ground state.", "r²SCAN can give a metal moments that are too large, or that the real one lacks, and can choose the wrong order.", "r²SCAN's large moments on Mn made several metals' volumes over 5% too large in our tests."], "caution": "The crystal's structure or ground state is in some doubt; see the notes after the results.", "structure": {"cell": {"a": 2.994}, "sites": [["Mn", "1a", 0, 0, 0], ["Ru", "1b", 0.5, 0.5, 0.5]], "relaxed_in": "r²SCAN", "starting_structure": "a calculated one from the Alexandria database"}, "values": {"unscreened_plasma_energy_of_free_electrons_eV": 6.28, "lowest_plasmon_eV": 9.59, "interband_onset_eV": null, "reflectance_percent": {"450 nm": 58, "550 nm": 53, "633 nm": 56, "650 nm": 55}, "permittivity_at_633_nm": {"ε1": 2.0, "ε2": 25}, "dip_in_reflectance": {"wavelength_nm": 520, "reflectance_percent": 52}, "interband_ε2": {"0.5 eV": 36, "0.75 eV": 24, "1 eV": 28, "1.25 eV": 38, "1.5 eV": 36, "2 eV": 25, "3 eV": 22, "5 eV": 10}, "colour_CIELAB": {"L*": 79, "a*": 4, "b*": -3, "C*": 5}, "sunlight_absorbed_by_an_opaque_piece_percent": 38, "daylight_through_a_10_nm_film_percent": 19, "absorption_of_a_small_sphere_in_water_um2_per_um3": {"400 to 700 nm": 11, "700 to 1350 nm": 4.3}, "mean_interband_ε2_from_800_to_2500_nm": 32}, "ground_state": {"method": "r²SCAN", "program": "dft", "energy_above_hull_meV_per_atom": 0, "magnetic_order": "ferromagnetic"}, "notes_on_the_results": {"notes": ["The mean ε₁ first rises through zero at 1.07 eV, but with an ε₂ of 34 that is too damped to count as a plasmon. The lowest zero that is sharp, or has little loss, is the plasmon at 9.59 eV.", "Up to 8 eV, the mean ε₂ of the transitions between bands has local peaks of 45 at 1.4 eV and 27 at 2.8 eV. It is already over 1 at 0.3 eV, the lowest energy that is looked at, so no onset is given. A clear window, in which it stays under 1 just above the plasmon, is looked for only where the plasmon lies under 5 eV.", "The absorption of a small sphere of it in water has no strong, clear peak between 0.5 and 5 eV, but rises to 48 μm² per μm³ by 5 eV. The sphere's plasmon needs ε₁ near −3.5 and a small ε₂.", "The remaining notes are on the crystal's structure and ground state.", "The crystal's relaxation moved far from the starting structure.", "The crystal's relaxation began in space group Pmma with 4 atoms in the primitive cell, and ended within 0.03 Å of the higher symmetry of space group Pm-3m."]}, "run_times": {"this_property": ["r²SCAN single point with independent-particle optics (2 atoms, 7,680 k-points, 3,840-point k-mesh for the optics, 38 bands, k·p interpolation between the k-points, spin-polarised): 60 s on 4 vCPUs (Intel Xeon)."]}}